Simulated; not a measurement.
{"formula": "Ag3Ga2AlSe6", "space_group": "I-4", "property": "surface energy and band edges", "of": {"face": "(1 0 5)", "terminations": ["Ag, with Se at 0.20 Å, Ag at 0.37 Å, AlSe at 0.73 Å, Se at 0.94 Å, GaSe at 1.14 Å, Ag at 1.48 Å, Se at 1.67 Å, Ag at 1.84 Å and AlSe at 2.20 Å beneath it as cut", "GaSe, with Se at 0.20 Å, GaSe at 0.40 Å, Ag at 0.73 Å, Se at 0.92 Å, Ag at 1.11 Å and GaSe at 1.48 Å beneath it as cut"]}, "method": {"name": "r²SCAN on a slab, with HSE06 for the band edges that are marked so", "program": "dft", "known_error": "In our tests on ten faces, ionisation energies were on average 0.4 eV off in HSE06 and 0.8 in r²SCAN, and up to 1.1 and 1.7 too low (MgO), and seven faces' affinities 0.3 and 0.4 eV off on average, and up to 0.9 and 1.2; the surface energy is untested."}, "notes": ["The band edges are the crystal's own, and leave out the face's states in the gap, which either side may hold.", "The cut breaks 5.2 Ag–Se (2.65 to 2.66 Å), 3.0 Ga–Se (2.42 Å) and 0.7 Al–Se (2.40 Å) bonds per nm², for the two new faces together.", "The slab's two sides differ, so its energy and stress are their means, and any pair of numbers is in the order of the terminations.", "The slab is bare and stoichiometric. A learned potential (PET-OMat) chose its cut and starting positions, from which r²SCAN relaxed it, with its middle held. A reconstruction may have been missed.", "The remaining notes are on the crystal's structure and ground state.", "r²SCAN puts Cu's and Ag's filled d levels too high, so such a compound's gap is typically 0.6 to 1.1 eV too narrow, and can close."], "caution": "Some of these results are doubtful; see the notes after them.", "structure": {"cell": {"a": 6.013, "c": 32.902}, "sites": [["Ag", "2a", 0, 0, 0], ["Ag", "2c", 0, 0.5, 0.25], ["Ag", "4e", 0, 0, 0.3341], ["Ag", "4f", 0, 0.5, 0.5832], ["Ga", "2b", 0, 0, 0.5], ["Ga", "2d", 0, 0.5, 0.75], ["Ga", "4e", 0, 0, 0.1667], ["Al", "4f", 0, 0.5, 0.0832], ["Se", "8g", 0.2147, 0.2506, 0.1244], ["Se", "8g", 0.2151, 0.251, 0.4581], ["Se", "8g", 0.2182, 0.2505, 0.7918]], "relaxed_in": "r²SCAN", "starting_structure": "a guess, made by putting other elements into another crystal's structure, and relaxing or resizing it with learned potentials", "slab": {"atoms": 120, "thickness_A": 22.2, "surface_cell": {"a": 6.01, "b": 22.49, "gamma": 97.7}}}, "values": {"mean_surface_energy_J_per_m2": 0.4, "ionisation_energy_eV": [5.68, 5.76], "electron_affinity_eV": [4.54, 4.62], "ionisation_energy_hse06_eV": [6.05, 6.14], "electron_affinity_hse06_eV": [4.36, 4.45], "filled_surface_states_above_valence_top_eV": 0.17, "mean_tensile_surface_stress_averaged_over_directions_N_per_m": 0.2, "outer_atoms_move_out_from_slab_middle_A": [{"Ag": -0.78}, {"Ga": -0.77, "Se": -0.1}]}, "ground_state": {"method": "r²SCAN", "program": "dft", "energy_above_hull_meV_per_atom": 0, "magnetic_order": "none"}, "notes_on_the_results": {"notes": ["Relaxing forms new Ag–Ag bonds of 2.94 Å.", "It moves Ag atoms by up to 1.3 Å, so the values are of a face that has rearranged, and may no longer end as it was cut.", "Another cut of this face gives 0.4 J/m², as the mean of its two sides."]}, "run_times": {"this_property": ["The learned potential PET-OMat, first guess at the structure, which DFT may not use (24 atoms): 11 s on 4 vCPUs (AMD EPYC).", "The learned potential PET-OMat, screening and relaxations of candidate slabs, 4 runs: from 86 s (at most 128 atoms, 1 face) to 7.6 min (at most 128 atoms, 12 faces) on 16 vCPUs (AMD EPYC), summing to 16 min.", "r²SCAN single point, 20 runs (cell with vacuum): from 17 s (48 atoms, 2 k-points) to 2.8 min (120 atoms, 6 k-points) on 16 vCPUs (AMD EPYC), summing to 24 min.", "r²SCAN single point, 3 runs (24 atoms): from 37 s (24 k-points) to 76 s (40 k-points) on 4 vCPUs (AMD EPYC), summing to 2.9 min.", "r²SCAN relaxation in a fixed cell, 10 runs (cell with vacuum): from 30 s (48 atoms, 3 k-points, 5 steps) to 3.1 min (120 atoms, 3 k-points, 6 steps) on 16 vCPUs (AMD EPYC), summing to 15 min.", "r²SCAN single point with band energies, 5 runs (cell with vacuum): from 2.5 min (72 atoms, 8 k-points, bands at 11 k-points) to 9.8 min (120 atoms, 6 k-points, bands at 17 k-points) on 16 vCPUs (AMD EPYC), summing to 26 min.", "r²SCAN single point with band energies (24 atoms, 25 k-points, bands at 1 k-point): 28 s on 4 vCPUs (AMD EPYC).", "HSE06 single point with band energies (24 atoms, 25 k-points, bands at 1 k-point): 45 s on 32 vCPUs (AMD EPYC).", "HSE06 single point, 5 runs (2 k-points, cell with vacuum): from 85 s (48 atoms) to 3.3 min (72 atoms) on 16 vCPUs (AMD EPYC), summing to 13 min.", "Together these used 26 vCPU-hours.", "These runs were for 5 cuts of its faces together."]}}